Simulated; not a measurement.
{"formula": "Rb4CdCl6", "space_group": "R-3c", "property": "lattice thermal conductivity", "of": {"temperature_K": 600}, "method": {"name": "the phonons' Boltzmann equation with three-phonon, four-phonon and isotope scattering, and wave-like tunnelling between branches, on forces from r²SCAN+rVV10", "program": "The DFT code, phono3py 4.13 and FourPhonon 1.3, with our own scripts for the force constants", "known_error": "In our tests near 300 K, some in PBEsol, crystals that were too anharmonic for this method or had imaginary modes came out at 0.3 to 4 times the measured value."}, "notes": ["An element's sites are numbered in the order in which the structure lists them.", "Wavevectors q are in the reciprocal axes of the conventional cell.", "The remaining notes are on the crystal's structure and ground state.", "The gap of a halide in r²SCAN+rVV10 is typically 25 to 35% too narrow, by our tests."], "caution": "Some of these results are doubtful; see the notes after them.", "values": {"conductivity_W_per_m_K": null}, "structure": {"cell": {"a": 12.319, "c": 15.5}, "sites": [["Rb", "6a", 0, 0, 0.25], ["Rb", "18e", 0.374, 0, 0.25], ["Cd", "6b", 0, 0, 0], ["Cl", "36f", 0.0281, 0.1884, 0.401]], "relaxed_in": "r²SCAN+rVV10", "starting_structure": "a measured one from the Crystallography Open Database"}, "ground_state": {"method": "r²SCAN+rVV10", "program": "dft", "energy_above_hull_meV_per_atom": 0, "magnetic_order": "none"}, "notes_on_the_results": {"notes": ["The conductivity isn't settled, since in displacements as large as thermal motion's at 600 K the cubic forces are 44.1% of the harmonic ones, and we trust force constants of the lattice at rest only up to 30%. The fitted force constants give no imaginary phonon.", "Its phonons' widths are on average 15.4% of their frequencies, counting none as over 100%, where we trust this perturbation theory only up to 8%. The solution itself came to 0.36 W/(m K), as a mean over directions. That and the figures below may be far off, and count as no values. In our tests, crystals that were too anharmonic mostly came out at 0.4 to 0.9 times their measured conductivities, but CuI at 4 times. The force constants were fitted to the forces in 64 randomly displaced supercells, with Born charges found by perturbation theory with r²SCAN.", "By direction, the solution came to 0.33 W/(m K) in the plane of a and b, and 0.41 along c.", "The heat capacity is 1.33 MJ/(m³ K). In displacements as large as classical thermal motion's, the cubic forces are 44% of the harmonic ones. The strongest bonds set that figure, which says little of a loosely held atom. Over all the modes, most of which carry little heat, the phonons' widths are on average 15.4% of their frequencies. Four-phonon collisions make 17% of the scattering of those that carry the heat.", "Half of the heat is carried by phonons below 25 cm⁻¹, and nine tenths below 71, in a spectrum that reaches 221. Half is carried by free paths of over 4.7 nm, in modes that hold 0.67% of the heat capacity. Half is carried by phonons that are faster than 1.7 km/s, and half by those that live longer than 2.6 ps. These medians follow whichever modes still carry the heat, so more scattering can raise them.", "By frequency, in steps of 20 cm⁻¹ from zero, the shares of the heat are 35, 39, 13, 5, 2 and 1%, with 4% above 120. By branch, counted from the lowest at each wavevector, the first 6 carry 20, 24, 22, 8, 7 and 1%, and the other 60 together 18%.", "These are the 8 modes with the largest shares of the heat on this mesh of 375 wavevectors, each with its number of equivalent wavevectors, its frequency, speed and lifetime, and their joint share: branch 3 at q = (1/5, 0, 0), ×6, 19 cm⁻¹, 3.0 km/s, 6.9 ps, 7.1%; branch 3 at q = (0, 0, 1/5), ×2, 15 cm⁻¹, 3.5 km/s, 14 ps, 4.3%; branch 2 at q = (1/5, 0, 0), ×6, 12 cm⁻¹, 1.9 km/s, 9.2 ps, 4.0%; branch 3 at q = (1/5, 0, 1/5), ×6, 24 cm⁻¹, 3.1 km/s, 4.4 ps, 3.9%; branch 3 at q = (0, 1/5, 1/5), ×6, 25 cm⁻¹, 3.2 km/s, 3.5 ps, 3.3%; branch 1 at q = (1/5, 0, 0), ×6, 10 cm⁻¹, 1.6 km/s, 8.5 ps, 2.7%; branch 2 at q = (1/5, 0, 1/5), ×6, 14 cm⁻¹, 1.8 km/s, 7.7 ps, 2.4%; branch 2 at q = (0, 1/5, 1/5), ×6, 14 cm⁻¹, 1.7 km/s, 8.1 ps, 2.3%. The modes nearest Γ also stand for the longer waves that the mesh misses, so their shares, and those of the lowest frequencies, depend on the mesh. The four-phonon rates are sampled at random, so the lifetime and share of a mode that is scattered mostly that way can be far off.", "It would be 10% higher without four-phonon scattering, the same with one isotope of each element, and the same by relaxation times. Tunnelling between modes gives 53% of it, or 0.19 W/(m K), which is left out of the shares of the heat above. Our own correction for the longest sound waves, which phono3py's mesh samples poorly, gives 7% of the conductivity. In grains of 100 nm, whose walls scatter every phonon, it is 0.34 W/(m K), or 94% as much. That includes 0.19 W/(m K) of tunnelling, which was calculated again with the walls' scattering added to the modes' widths. Of the heat in those grains, tunnelling aside, half is carried below 27 cm⁻¹ and nine tenths below 75, and the lowest three branches carry 63%. With tunnelling, the conductivity within such a grain is 0.32 W/(m K) along a, 0.32 along b and 0.38 along c. Tunnelling isn't calculated again for the mean values without four-phonon scattering and with one isotope of each element, but is held at 0.19 W/(m K).", "By the fitted force constants, the lowest optical mode at Γ is 30 cm⁻¹, with 76% of its kinetic energy on Rb (53% on Rb1 and 24% on Rb2) and 24% on Cl; and the lowest mode of the waves that double the cell, at q = (1/2, 0, 1/2), is 30 cm⁻¹, with 64% of its kinetic energy on Rb (35% on Rb2 and 29% on Rb1), 26% on Cl and 11% on Cd. Under 40 cm⁻¹ the fit can be off by tens of cm⁻¹, and can hide a weak instability. A mode can be low because its atoms are heavy, so these shares needn't show which atom is held most loosely.", "At 600 K its phonons are strongly damped. Heat then also shifts their frequencies, which is left out, and can change the value by a third or more.", "A separate calculation of its harmonic spectrum, by frozen waves, found no imaginary mode at its own wavevectors."]}, "run_times": {"this_property": ["Drawing of randomly displaced supercells: 2 s on 4 vCPUs (Intel Xeon).", "r²SCAN+rVV10 single point, 66 runs: from 8 s (66 atoms, 2 k-points) to 36 s (110 atoms, 4 k-points) on 16 vCPUs (AMD EPYC), summing to 17 min.", "r²SCAN+rVV10 single point, 2 runs (66 atoms, 1 k-point): 17 to 19 s each on 4 vCPUs (AMD EPYC).", "r²SCAN DFPT permittivity and Born charges with their ground state (22 atoms, 3×3×3 k-mesh, further k-points of its own for the field's response): 20 s on 16 vCPUs (AMD EPYC).", "phono3py and FourPhonon, phonon Boltzmann transport with three-phonon scattering and randomly sampled four-phonon processes, after a fit of force constants to given forces (22 atoms, 375 three-phonon q-points): 5.5 min on 16 vCPUs (Intel Xeon).", "Together these used 6.3 vCPU-hours."]}}